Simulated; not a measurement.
{"formula": "Rb2PdICl3", "space_group": "Amm2", "property": "refractive index and optical absorption", "method": {"name": "r²SCAN+rVV10 by independent particles, moved to HSE06's gap, without excitons, local fields, phonons or spin–orbit coupling", "program": "dft", "known_error": "In our tests on 54 crystals with direct gaps over 1.2 eV, it missed the refractive index measured below the gap by 3% on average, while Abbe numbers were about a quarter too high, and absorption near the edge was often only half the measured."}, "notes": ["If p, d or f levels of I form a band edge, spin–orbit coupling mixes them, which can brighten a weak or forbidden transition, though not one that parity forbids, and can shrink the spread between polarisations.", "The onsets share the error of HSE06's gap. We have no test on such crystals, and in our tests on nine compounds of Pd, Pt or Ir without moments, none an oxide, fluoride or chloride, HSE06 missed the measured gap by 0.3 eV on average, either way.", "Coordinates of k are in the reciprocal axes of the conventional cell.", "The remaining notes are on the crystal's structure and ground state.", "In our tests on compounds of Rh, Ir, Pd, Pt or Au with oxygen or a halogen, the gap in r²SCAN+rVV10 was typically 30 to 50% narrower than HSE06's, which may itself be too wide."], "caution": "Some of these results are doubtful; see the notes after them.", "values": {"refractive_index_at_long_wavelengths": 1.82, "electronic_permittivity": 3.32, "refractive_index_at_589_nm": 1.9, "refractive_index_at_589_nm_by_polarisation": {"along a": 1.68, "along b": 1.94, "along c": 2.05}, "birefringence_at_long_wavelengths": 0.29, "birefringence_at_589_nm": 0.373, "abbe_number": null, "onset_of_direct_absorption_at_1_per_μm_eV": 2.94, "onset_above_band_gap_eV": 0.76, "onset_of_direct_absorption_at_10_per_μm_eV": 3.37, "direct_absorption_at_589_nm_per_μm": 0, "efficiency_of_an_ideal_solar_cell_0.5_μm_thick_by_direct_absorption_percent": 4.0}, "structure": {"cell": {"a": 4.388, "b": 11.099, "c": 9.624}, "sites": [["Rb", "4d", 0, 0.2254, 0], ["Pd", "2b", 0.5, 0, 0.2574], ["I", "2b", 0.5, 0, 0.5272], ["Cl", "2b", 0.5, 0, 0.0107], ["Cl", "4e", 0.5, 0.2089, 0.2555]], "relaxed_in": "r²SCAN+rVV10", "starting_structure": "a calculated one, made by putting other elements into a structure from the Materials Project or the Crystallography Open Database and relaxing it with the learned potential PET-OMat"}, "ground_state": {"method": "r²SCAN+rVV10", "program": "dft", "energy_above_hull_meV_per_atom": 24, "magnetic_order": "none"}, "notes_on_the_results": {"notes": ["Every transition is moved up by 0.97 eV, which makes the least direct gap 2.17 eV, as in HSE06. That is also its band gap.", "The transition across r²SCAN+rVV10's least direct gap, at the zone-boundary point k = (0, 1, 0), is forbidden or nearly so: its Kane energy 2|p|²/m is under 0.01 eV. The first transition at that point whose mean Kane energy is 1 eV or more lies 1.86 eV higher.", "Direct absorption that is under 1 per μm, but can still matter in a thick piece, begins at the least direct gap of 2.17 eV.", "Some polarisation reaches 1 per μm at 2.85 eV, and at 5.14 eV all of them do, a spread of 2.29 eV. By axis, it is first reached at 5.14 eV along a, 2.85 eV along b and 3.09 eV along c. In between, the strongest absorption falls back to 1.3 per μm, at 4.89 eV.", "Up to 9 eV, the mean ε₂, smoothed by 0.1 eV, has peaks of 1.1 at 3.4 eV, 4.2 at 4.3 eV and 2.8 at 5.6 eV.", "The mean index rises by 0.0726 from 656 to 486 nm, for an Abbe number of 12.4, which doesn't count, since the crystal absorbs at or near those wavelengths.", "Sunlight (AM1.5G) offers 11.1 mA/cm² above the band gap of 2.17 eV, of which a film 500 nm thick on a mirror, with no reflection at its front, absorbs 2.4. With only the radiative loss of a perfect absorber with that gap, a film's efficiency would be 4.0%.", "Spin–orbit coupling, which is left out, narrows the least direct gap by 0.07 eV, and may move the onsets by as much. The absorption at 589 nm could then be much stronger."]}, "run_times": {"this_property": ["HSE06 single point with band energies (7 atoms, 64 k-points, bands at 1 k-point): 21 s on 16 vCPUs (Intel Xeon).", "r²SCAN+rVV10 single point with independent-particle optics (7 atoms, 72 k-points, 36-point k-mesh for the optics, 83 bands, k·p interpolation between the k-points): 32 s on 4 vCPUs (AMD EPYC).", "r²SCAN+rVV10 single point with independent-particle optics (7 atoms, 72 k-points, 1 k-point for the optics, 18 empty bands): 15 s on 4 vCPUs (AMD EPYC).", "Together these used 8.7 vCPU-minutes."]}}